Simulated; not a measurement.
{"series": "Films of Li2MgIn (space group Fm-3m) with diffuse faces", "what_changes": "the face and the current's direction", "about": "These values are gathered from the members' own records, and the series may have further members that aren't given here. A pair of members is compared in the methods that have both. The methods disagree on it if two put it in opposite orders, each by more than any stated margin, and it's otherwise too close to tell if one is within that margin. Signs are counted likewise. A percentage is null where the mean size is within the margin. Agreement between methods doesn't show that they're right.", "quantities": [{"quantity": "the resistivity at 10 nm and 295 K, in µΩ cm", "methods_and_checks": ["Plane-wave PAW DFT, on perfect crystals, each at its functional's own 0 K lattice. Each film or square line is a flawless single crystal at 295 K, with the bulk's bands, and with walls that are assumed to scatter every electron diffusely. Grain boundaries, liners, surface states and confinement are left out, so the narrowest widths only show that model's limit. It's solved in the relaxation-time approximation, in which each state takes the transport time of the nearest patch of the Fermi surface in the bulk's full Boltzmann solution for scattering by phonons. A mean is over 192 evenly spread orientations, as for long grains in series. This model passed its lab check on elemental metals' films. With diffuse faces the main method differed from 16 measured rises in resistivity of thin single-crystal films, of 6 elemental metals and nearly all from one laboratory, by 39% on average (12 too low), where our limit for passing is 50%, and gave about half of the one magnet's. It differed from 12 less certain values by a factor of 1.5 on average. An earlier study of this model missed a stricter limit on more films. Lines are unchecked. No compound has a firm check. The indices count a conventional cell whose a, b and c are 6.68, 6.68 and 6.68 Å."], "members": [{"member": "(001), with the current along [110]", "r²SCAN": 13.4, "PBEsol": 13.5, "RPBE": 14.7, "r²SCAN with spin–orbit coupling": 13.7}, {"member": "(001), with the current at right angles to [110]", "r²SCAN": 13.4, "PBEsol": 13.5, "RPBE": 14.7, "r²SCAN with spin–orbit coupling": 13.7}, {"member": "(110), with the current along [1-10]", "r²SCAN": 14.8, "PBEsol": 14.9, "RPBE": 16.3, "r²SCAN with spin–orbit coupling": 15.2}, {"member": "(110), with the current at right angles to [1-10]", "r²SCAN": 13.2, "PBEsol": 13.3, "RPBE": 14.6, "r²SCAN with spin–orbit coupling": 13.5}, {"member": "(111), with the current along [10-1]", "r²SCAN": 15.4, "PBEsol": 15.4, "RPBE": 16.6, "r²SCAN with spin–orbit coupling": 15.7}, {"member": "(111), with the current at right angles to [10-1]", "r²SCAN": 15.4, "PBEsol": 15.4, "RPBE": 16.6, "r²SCAN with spin–orbit coupling": 15.7}], "agreement": {"margin": 0.1, "all methods": {"on_each_member's_sign": {"agree": 6, "disagree": 0}, "on_each_pair's_order": {"agree": 11, "disagree": 0, "too_close_to_tell": 4}}, "PBEsol against r²SCAN": {"on_each_member's_sign": {"agree": 6, "disagree": 0}, "on_each_pair's_order": {"agree": 13, "disagree": 0, "too_close_to_tell": 2}, "mean_difference": 0.0667, "mean_absolute_difference_as_percent_of_the_mean_size": 0.5, "mean_absolute_difference_in_changes_between_members_as_percent_of_their_mean_size": 4.3}, "RPBE against r²SCAN": {"on_each_member's_sign": {"agree": 6, "disagree": 0}, "on_each_pair's_order": {"agree": 11, "disagree": 0, "too_close_to_tell": 4}, "mean_difference": 1.32, "mean_absolute_difference_as_percent_of_the_mean_size": 9.2, "mean_absolute_difference_in_changes_between_members_as_percent_of_their_mean_size": 11.4}, "r²SCAN with spin–orbit coupling against r²SCAN": {"on_each_member's_sign": {"agree": 6, "disagree": 0}, "on_each_pair's_order": {"agree": 13, "disagree": 0, "too_close_to_tell": 2}, "mean_difference": 0.317, "mean_absolute_difference_as_percent_of_the_mean_size": 2.2, "mean_absolute_difference_in_changes_between_members_as_percent_of_their_mean_size": 2.7}}}]}